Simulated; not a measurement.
{"property": "binding of a point defect to a dislocation", "host": "ZnO", "host_structure": "wurtzite", "dislocation": "threading screw (c-type) dislocation", "burgers_vector": "[0001], 5.21 Å long", "line": "[0001]", "form": "a bonding from a further search", "defect": "Na in place of Zn", "series": ["Substitutes for Zn, and its vacancy, at the threading screw (c-type) dislocation in ZnO, by defect", "Na in place of Zn at the dislocations of ZnO, by dislocation"], "definition": "The defect's energy in the perfect crystal less that at its best place found at the core, each over the same cell without it, so that a positive value means attraction. The defect is defined by the atoms added and removed, and may take any shape. The main value has the Fermi level at the middle of each method's own gap, and on each side the charge that HSE06 makes stable there, among those found. The cores' own bands keep their filling.", "cell": "A periodic cell of 672 atoms, 10.4 Å long along the line, has two straight dislocations of opposite sign. Each lies 19 Å from the nearest other, and the cell was strained to cancel its mean stress, except along the line. One dislocation takes the defect.", "method": "Plane-wave PAW DFT in our DFT code, at 0 K, with no vibrations or spin–orbit coupling. Every run has a cutoff of 330 eV (the middle of its fade, and below the program's default for many elements) and Gaussian smearing of 0.01 eV. r²SCAN relaxed the structures, at its own lattice. The values in HSE06 and a dielectric-dependent r²SCAN hybrid (23.0% exact exchange, which is 1/ε∞ in r²SCAN) are single points on those. Each supercell's energy follows our DFT code's search for lower electronic states, magnetic ones included. The reference is a perfect supercell of 672 atoms with the same length along the line. Forces are under 0.02 eV/Å, at the k-point (¼, ¼, ¼). Charged cells have Kumagai and Oba's correction, with r²SCAN's static permittivity (a mean of 9.1), and the two cells are aligned by the potential at the atoms farthest from the cores. A charge counts only where our own test finds its carriers bound to the defect, and not spread through the cell or along a core. A carrier that only a hybrid's own relaxation would trap is missed.", "search": "At the core the learned potential PET-MAD made 62 relaxations, from unlike sites and from random leaps. At each charge of the main search another learned potential relaxed 42 starts. DFT relaxed 14 structures: the lowest of those and some sites picked for their strain or bonding, and at other charges its own lowest and some with a bond opened. The perfect crystal was searched likewise, with 3 in DFT.", "known_errors": "This kind of calculation missed its small check against measurements. In Si, r²SCAN binds neutral O 44% and neutral B 90% more strongly than measured, and neutral Au 53% more weakly, though measurements average over sites. A weaker check of sites, mostly against images of nitride alloys, passed with 9 of 10: in eight cases in GaN, AlN and diamond (four from one experiment) r²SCAN puts the solute on the observed side of the core, as its size alone would, and in GaN it picks the dislocation that gathers more Al, but not the one that gathers more Mg. Binding energies in other hosts, and the charge levels, are unchecked. In 15 repeats, a cell with 1.8 times the atoms changed r²SCAN's binding by 0.025 eV (3%) on average, and by up to 0.08 eV (20%) for a charged dopant in GaAs. In 5, a longer line changed it by 0.016 eV (1%) on average. In 29 random cases, two searches from different seeds, one twice as wide and neither with exchanges of atoms, gave main values within 0.05 eV in 25. For a vacancy and an interstitial in SiC they differed by 0.6 and 0.7 eV (19 and 66%). In 6 cases the energy at some charge differed by over 0.1 eV, so the other charges and the levels are less sure. On 67 bindings in 14 semiconductors, r²SCAN in VASP differed by 0.024 eV (2%) on average, and at most by 0.18 eV (43%), for Cu in InP. That leaves out five in which VASP ended in another spin state, and those in which it gave no value. In 58 tests of r²SCAN, PBEsol and RPBE on small cells, these settings gave forces within 0.5% of those at 600 eV with the default cores.", "charge": {"at_the_core": -1, "in_the_perfect_crystal": -1}, "binding_energy_eV": {"r²SCAN": 1.37, "HSE06": 1.42, "dielectric-dependent r²SCAN hybrid": 1.49}, "agreement": "All find attraction. They span 0.12 eV, or 8% of their mean size.", "by_charge": {"+3": {"r²SCAN at the core": "leaves holes in a band", "r²SCAN in the perfect crystal": "not calculated"}, "+1": {"r²SCAN at the core": "4 O + 2 Zn at 2.21–2.73 Å, 0.0 μB, and metastable, as freeing carriers to a band gains 0.21 eV", "r²SCAN in the perfect crystal": "leaves holes in a band"}, "0": {"r²SCAN at the core": "5 O + 1 Zn at 2.39–2.96 Å, 1.0 μB", "r²SCAN in the perfect crystal": "leaves holes in a band"}, "−1": {"r²SCAN at the core": "5 O at 2.37–2.53 Å, 0.0 μB", "r²SCAN in the perfect crystal": "4 O at 2.19–2.20 Å, 0.0 μB", "binding_eV": {"r²SCAN": 1.37, "HSE06": 1.42}}}, "charge_levels": {"about": "Transitions between the charges that count, in eV above the perfect crystal's valence edge, so with no shallow, hydrogen-like ones. HSE06 has only the charges that r²SCAN makes stable in or near its gap, at the core or in the crystal. The core's are given only within the window in which the clean core stays neutral, as judged by the clean array's bands and by opening or forming a bond to trap two carriers, with like trials of one. Here it's narrowed by a deeper trap, which separate runs found by relaxing a guest's charged form without the guest.", "r²SCAN": {"crystal's_gap": 1.26, "in_the_perfect_crystal": "none found", "window": [0.1, 1.17], "at_the_core": {"0/−1": 0.46}, "binding_eV_with_the_Fermi_level_at_the_window's_ends": [1.73, 1.37]}, "HSE06": {"crystal's_gap": 2.54, "in_the_perfect_crystal": "none found", "window": [0.81, 2.42], "at_the_core": {"+1/−1": 1.13}, "binding_eV_with_the_Fermi_level_at_the_window's_ends": [2.06, 1.42]}}, "by_place": {"about": "r²SCAN's binding at each unlike place that it relaxed, with the charge −1 there and in the perfect crystal. It leaves out 1 where the defect didn't hold that charge or the other dislocation changed, which may be lower.", "columns": ["x from the core's middle (Å)", "y", "the clean site's volume (% over the crystal's)", "nearest atoms", "binding (eV)"], "rows": [[0.9, -1.6, 7.7, "5 O at 2.37–2.53 Å", 1.37], [-2.9, -0.8, 0.9, "4 O + 2 Zn at 2.26–2.76 Å", 0.72], [-0.2, -0.8, 8.8, "4 O + 2 Zn at 2.19–2.70 Å", 0.58], [9.7, 10.3, 0.0, "4 O at 2.19–2.21 Å", -0.01, "between the dislocations"], [-2.0, 2.2, -9.1, "4 O at 2.11–2.20 Å", -0.2]]}, "structures_in_r²SCAN": {"about": "Of the main states. Atoms are given in Å from the guest, with z along the line, and at the core y normal to {1-100}. The crystal's nearest neighbours are 1.97 Å apart. A Löwdin charge depends on its basis, and suits only a comparison of the two places.", "clean_core": {"period_ang": 10.42, "in_10.42_ang_of_line": {"rings_of_3_4_5_or_7_atoms": {"4": 4}, "atoms_without_their_four_usual_neighbours": {"O bonded to 3 Zn": 2, "Zn bonded to 3 O": 2}}, "shortest_and_longest_bonds_ang": {"Zn–O": [1.87, 2.15]}, "least_and_greatest_bond_angle_deg": [79, 162]}, "at_the_core": {"ang_from_the_core's_middle": 1.9, "clean_site's_Voronoi_volume_percent_over_the_crystal's": 7.7, "clean_site's_neighbours": {"O": 4}, "electron's_potential_energy_at_the_clean_site_over_the_far_atoms'_eV": -0.58, "nearest_atoms": "5 O at 2.37–2.53 Å", "ang_off_its_site": 0.31, "host_atoms_that_moved_over_0.3_bonds": 0, "Lowdin_charge_e": 0.69, "moment_added_to_the_cell_muB": 0.0, "charge_correction_eV": 0.05, "atoms": ["Na 0.00 0.00 0.00", "O 0.80 -0.08 2.23", "O -1.18 0.58 -1.98", "O 0.69 -2.13 -0.88", "O 2.28 0.82 -0.09", "O -2.43 -0.31 0.64", "Zn 2.11 0.59 -2.03", "Zn -2.74 -0.32 -1.30", "Zn 0.67 -2.03 2.31", "O -1.11 2.93 -0.46", "Zn -0.99 -3.02 -0.59", "Zn -0.34 1.04 3.15", "O -0.82 -3.01 1.41", "O 0.94 -0.37 -3.31", "Zn 2.32 2.42 1.03"]}, "in_the_perfect_crystal": {"nearest_atoms": "4 O at 2.19–2.20 Å", "ang_off_its_site": 0.06, "host_atoms_that_moved_over_0.3_bonds": 0, "Lowdin_charge_e": 0.68, "moment_added_to_the_cell_muB": 0.0, "charge_correction_eV": 0.05, "atoms": ["Na 0.00 0.00 0.00", "O 0.00 2.08 -0.67", "O 1.80 -1.04 -0.67", "O -1.80 -1.04 -0.67", "O 0.00 0.00 2.20", "Zn -1.62 -0.94 -2.59", "Zn 0.00 1.88 -2.59", "Zn 1.63 -0.94 -2.59", "O 0.00 0.00 -3.22", "Zn 0.00 1.87 2.64", "Zn -1.62 -0.93 2.64", "Zn 1.62 -0.93 2.64", "Zn -3.25 -0.01 0.03", "Zn 3.25 -0.01 0.03", "Zn 1.64 -2.81 0.03", "Zn -1.62 2.82 0.03", "Zn 1.62 2.82 0.03", "Zn -1.64 -2.81 0.03"]}}, "run_times": ["r²SCAN relaxation of the host alone in the dipole's cell, with a search for lower electronic states, in our DFT code (672 atoms): 1,068 s on 32 vCPUs (AMD EPYC).", "a search of a defect's sites and shapes, with the learned potential PET-MAD, 2 runs (672 atoms): 323 to 348 s each on 16 vCPUs (AMD EPYC).", "r²SCAN relaxation of the defect in the dipole's cell, with a search for lower electronic states, in our DFT code, 14 runs (672 atoms): 39 to 260 s each on one H100.", "relaxations with a learned potential, and not DFT, 7 runs (672 atoms): 4 to 42 s each on one shared H100.", "r²SCAN relaxation of the host after the guest has left, in the dipole's cell, with a search for lower electronic states, in our DFT code, 4 runs (672 atoms): 42 to 78 s each on one H100.", "HSE06 single point of the defect in the dipole's cell, with a search for lower electronic states, in our DFT code, 3 runs (672 atoms): 86 to 109 s each on one H100.", "HSE06 single point of the host alone in the dipole's cell, with a search for lower electronic states, in our DFT code (672 atoms): 81 s on one H200.", "r²SCAN relaxation of carriers that the clean core traps, in the dipole's cell, with a search for lower electronic states, in our DFT code, 2 runs (672 atoms): 901 to 4,729 s each on 32 vCPUs (AMD EPYC).", "r²SCAN relaxation of carriers that the clean core traps, in the dipole's cell, with a search for lower electronic states, in our DFT code, 7 runs (672 atoms): 38 to 135 s each on one H100.", "HSE06 single point of carriers that the clean core traps, in the dipole's cell, with a search for lower electronic states, in our DFT code (672 atoms): 85 s on one H100.", "dielectric-dependent r²SCAN hybrid single point of the defect in the dipole's cell, with a search for lower electronic states, in our DFT code (672 atoms): 113 s on one H100.", "dielectric-dependent r²SCAN hybrid single point of the host alone in the dipole's cell, with a search for lower electronic states, in our DFT code (672 atoms): 113 s on one H100.", "r²SCAN relaxation of the host alone in the perfect supercell, with a search for lower electronic states, in our DFT code (672 atoms): 620 s on 32 vCPUs (AMD EPYC).", "r²SCAN relaxation of the defect in the perfect supercell, with a search for lower electronic states, in our DFT code, 3 runs (672 atoms): 40 to 75 s each on one H100.", "HSE06 single point of the defect in the perfect supercell, with a search for lower electronic states, in our DFT code (672 atoms): 86 s on one H100.", "HSE06 single point of the host alone in the perfect supercell, with a search for lower electronic states, in our DFT code (672 atoms): 86 s on one H200.", "dielectric-dependent r²SCAN hybrid single point of the defect in the perfect supercell, with a search for lower electronic states, in our DFT code (672 atoms): 126 s on one H100.", "dielectric-dependent r²SCAN hybrid single point of the host alone in the perfect supercell, with a search for lower electronic states, in our DFT code (672 atoms): 106 s on one H200."]}